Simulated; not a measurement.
{"formula": "Sr12Zn5In", "space_group": "Immm", "property": "Bader charges", "method": {"name": "r²SCAN, with Bader's analysis of the density", "program": "our DFT code", "known_error": "In our tests on over 100 crystals, our DFT code's and VASP's mean charges of an element differed by 0.01 e in the median, and by about 0.3 e at most, in perchlorates, where our DFT code's match a calculation with all the electrons."}, "notes": ["Sites are numbered by element in the order of the structure's list, and are given only where an element's atoms differ by 0.05 e or more.", "A Bader charge is not an oxidation state: in a salt it's usually smaller, and in an alloy it also counts how the atoms share the space.", "Our own script averages the atoms' charges, and gives any maximum of the density on a bond between two like atoms of a non-metal or metalloid to those atoms.", "Electrons between the atoms, as in an electride, count as an atom's unless the density has a maximum there.", "The remaining notes are on the crystal's structure and ground state.", "r²SCAN can give a metal moments that are too large, or that the real one lacks, and can choose the wrong order."], "caution": "The crystal's structure or ground state is in some doubt; see the notes after the results.", "structure": {"cell": {"a": 10.62, "b": 11.222, "c": 11.609}, "sites": [["Sr", "8l", 0, 0.1839, 0.2452], ["Sr", "8m", 0.3097, 0, 0.3351], ["Sr", "8n", 0.2749, 0.1766, 0], ["Zn", "2a", 0, 0, 0], ["Zn", "4g", 0, 0.338, 0], ["Zn", "4j", 0.5, 0, 0.1093], ["In", "2c", 0.5, 0.5, 0]], "relaxed_in": "r²SCAN", "starting_structure": "a calculated one from the Alexandria database"}, "values": {"mean_charges_e": {"Sr": 1.0, "Zn": -1.85, "In": -2.76}, "charges_of_unlike_sites_e": {"Sr1": 0.82, "Sr2": 1.07, "Sr3": 1.11, "Zn1": -2.01, "Zn2": -1.9, "Zn3": -1.71}, "mean_basin_volumes_Å3": {"Sr": 30.3, "Zn": 50.1, "In": 77.4}}, "ground_state": {"method": "r²SCAN", "program": "our DFT code", "energy_above_hull_meV_per_atom": 26, "magnetic_order": "ferromagnetic", "kind_of_order_is_decided_in_this_method": false}, "notes_on_the_results": {"notes": ["The remaining notes are on the crystal's structure and ground state.", "The magnetic order is undecided, since the lowest states are too close to rank with confidence."]}, "run_times": {"this_property": ["Our DFT code, r²SCAN single point with Bader charges, 2 runs (18 atoms, 192 k-points, spin-polarised): 8.2 to 27 min each on 16 vCPUs (Intel Xeon)."]}}